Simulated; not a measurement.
{"formula": "CsScNpS5", "space_group": "Cmcm", "property": "relaxed structure and formation energy", "method": {"name": "r²SCAN+rVV10", "program": "dft", "known_error": "On compounds of Pa to Cm in our tests, with or without rVV10, it missed over 50 measured formation enthalpies by 0.07 to 0.08 eV per atom and 147 volumes by 2.2% on average."}, "notes": ["A learned potential took the relaxation's first steps, and DFT finished it. No distortion of lower symmetry was looked for, except any that an order of spins or orbitals brings, so the crystal may be unstable against one.", "The values with spin–orbit coupling rest on a further run, with no atom moved and the spins started along c. All the others leave it out. With Pa to Cm we haven't tested the coupling's effect on the formation energy against measurement, and it can differ much between functionals and between programs.", "The hull is built from a list of measured and predicted phases of these elements, in the same method. Most of those were relaxed by a learned potential and then loosely by DFT, which in a few left the potential's cell as it was.", "In our tests the cohesive energies of 22 transition metals missed by 0.4 eV per atom on average, and a compound carries its elements' errors in proportion.", "In our tests the cohesive energies of Th to Cm missed by up to 1 eV per atom.", "A label such as S1 counts that element's sites, in the structure's order.", "The formation energy is relative to bcc Cs, hcp Sc (ferromagnetic in r²SCAN+rVV10, unlike the real metal; the moments lower that metal by about 40 meV per Sc atom), α-Np and orthorhombic S₈.", "Our list of phases has no other structure of this formula, so none was compared.", "A partly filled 5f shell has several states in r²SCAN, and a calculation can end in one that is up to 0.1 eV per atom above the lowest, with another gap and another ranking of the magnetic orders.", "The moments on neptunium are the spins alone, without the orbital moment, which opposes the spin and is usually as large or larger. The real moments on neptunium, and their order, may be quite different, or they may vanish.", "Neptunium has no stable isotope, so this crystal is radioactive.", "r²SCAN+rVV10 can choose the wrong magnetic order, or give one to a crystal that really has none."], "caution": "Some of these results are doubtful; see the notes after them.", "values": {"formation_energy_eV_per_atom": -1.768, "energy_above_hull_meV_per_atom": 0, "cohesive_energy_eV_per_atom": 4.93, "band_gap_eV": 0.44, "gap_is_direct": false, "least_direct_gap_eV": 0.65, "density_g_per_cm3": 4.68, "volume_Å3_per_atom": 25.53, "magnetic_order": "ferromagnetic", "kind_of_order_is_decided_in_this_method": false, "net_moment_μB_per_formula_unit": 3.0, "formation_energy_with_spin_orbit_eV_per_atom": -1.764, "band_gap_with_spin_orbit_eV": 0.46, "dimensions_of_bonding": 3, "is_polar": false, "nearest_neighbours_Å": {"S–S": 2.08, "Sc–S": 2.56, "Np–S": 2.75, "Cs–S": 3.49}, "neighbours": {"Cs": "11 S at 3.49 to 4.07 Å and 2 Cs at 3.90 Å", "Sc": "6 S (2 at 2.56 and 4 at 2.60 Å) [ScS₆ octahedron, angles 83 to 97°]", "Np": "8 S (2 at 2.75, 2 at 2.76 and 4 at 2.80 Å)", "S1": "2 Sc at 2.56 Å, 2 Np at 2.76 Å and 1 Cs at 3.83 Å", "S2": "1 S at 2.08 Å, 2 Np at 2.80 Å and 3 Cs (2 at 3.64 and 1 at 4.07 Å)", "S3": "2 Sc at 2.60 Å, 1 Np at 2.75 Å and 2 Cs at 3.49 Å"}, "shortest_distances_of_other_pairs_Å": {"Sc–Sc": 3.9, "Np–Np": 3.9, "Sc–Np": 3.99}, "lowest_mixture_of_other_formulas": [{"formula": "CsNp2S6", "space_group": "Immm", "share_of_atoms": 0.543, "formation_energy_eV_per_atom": -1.539, "structure_is_by_analogy": true}, {"formula": "CsSc3S5", "space_group": "Pnma", "share_of_atoms": 0.349, "formation_energy_eV_per_atom": -2.177, "structure_is_from": "OQMD"}, {"formula": "Cs2S5", "space_group": "P2_12_12_1", "share_of_atoms": 0.06, "formation_energy_eV_per_atom": -0.779, "structure_is_from": "the Materials Project"}, {"formula": "Cs2Sc2NpS6", "space_group": "C2/m", "share_of_atoms": 0.047, "formation_energy_eV_per_atom": -1.978, "structure_is_from": "Alexandria"}], "energy_above_that_mixture_meV_per_atom": -31}, "structure": {"cell": {"a": 3.9, "b": 20.799, "c": 10.072}, "sites": [["Cs", "4c", 0, 0.1622, 0.25], ["Sc", "4a", 0, 0, 0], ["Np", "4c", 0, 0.3841, 0.25], ["S", "4c", 0, 0.9779, 0.25], ["S", "8f", 0, 0.1985, 0.6467], ["S", "8f", 0, 0.4177, 0.5145]], "relaxed_in": "r²SCAN+rVV10", "before_relaxation": {"source": "a guess, made by putting other elements into another crystal's structure, and relaxing or resizing it with learned potentials", "space_group": "Cmcm", "cell": {"a": 3.9, "b": 20.979, "c": 10.288}, "sites": [["Cs", "4c", 0, 0.1621, 0.25], ["Sc", "4a", 0, 0, 0], ["Np", "4c", 0, 0.3852, 0.25], ["S", "4c", 0, 0.9784, 0.25], ["S", "8f", 0, 0.1974, 0.6493], ["S", "8f", 0, 0.4178, 0.5106]]}}, "notes_on_the_results": {"notes": ["The lowest orders that were compared lie within 1 meV per magnetic atom of each other, so in this method the crystal would order only below about 10 K, if at all, unless other pairs of spins couple more strongly.", "Through its 6 S, Sc shares edges with 2 Sc and 4 Np, and corners with 2 Sc (Sc–S–Sc 159°). Through its 8 S, Np shares faces with 2 Np, and edges with 4 Sc. That count leaves out Cs.", "The relaxed crystal is itself among the listed phases, one built by analogy with a form of CsScUSe₅.", "The magnetic order is undecided, since the lowest states are too close to rank with confidence.", "The band gap is indirect, from Γ to a point near k = (0.47, 1, 0). Both edges of the gap belong to the majority spin. The least direct gap within one spin lies at Γ. r²SCAN puts the filled 5f levels of neptunium too high and the empty ones too low, so the real gap may be much wider than r²SCAN's. Here k is in the reciprocal axes of the conventional cell.", "Spin–orbit coupling changes the gap by at most a third, and on average narrows the direct gaps by under a third of the least one, so the bands are taken not to be inverted by it."]}, "run_times": {"relaxation_and_ground_state": ["The learned potential PET-OMat, first guess at the structure, which DFT may not use (16 atoms): 9 s on 4 vCPUs (AMD EPYC).", "r²SCAN+rVV10 single point, 4 runs (16 atoms): from 62 s (40 k-points, light settings) to 2.2 min (24 k-points, spin-polarised) on 4 vCPUs (Intel Xeon), summing to 6.6 min.", "r²SCAN+rVV10 single point, 12 runs (spin-polarised): from 24 s (16 atoms, 60 k-points, light settings) to 3.0 min (32 atoms, 60 k-points) on 16 vCPUs (Intel Xeon), summing to 17 min.", "r²SCAN+rVV10 relaxation (16 atoms, 40 k-points, spin-polarised, 7 steps): 3.2 min on 16 vCPUs (Intel Xeon).", "r²SCAN+rVV10 single point with band energies, 3 runs (16 atoms, spin-polarised): from 19 s (40 k-points, bands at 19 k-points) to 89 s (120 k-points, bands at 89 k-points) on 16 vCPUs, summing to 2.9 min.", "r²SCAN+rVV10+SOC single point with band energies, 2 runs (16 atoms, 40 k-points): 3.7 min (bands at 19 k-points) and 15 min (with a search for the band edges over many further k-points) on 16 vCPUs (Intel Xeon).", "Together these used 11 vCPU-hours."]}}